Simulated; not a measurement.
{"formula": "C6H8O4", "space_group": "P-1", "property": "band gap under pressure", "method": {"name": "r²SCAN+rVV10, from cells of slightly less and more volume with the shape and atoms relaxed, at 0 K", "program": "dft", "known_error": "In our tests of r²SCAN on nine mostly stiff crystals without moments, the gap's dE/d ln V was on average 1.0 eV from the measured one and its dE/dP 7 meV per GPa, though a soft crystal's error per GPa can be many times that."}, "notes": ["Its molecules, chains or layers are only weakly bound to one another, so the modulus, and any slope per GPa, is rough.", "The remaining notes are on the crystal's structure and ground state.", "In a crystal of molecules, the gap in r²SCAN+rVV10 was typically 35 to 45% narrower than by G₀W₀ in our tests."], "values": {"gap_slope_with_pressure_meV_per_GPa": -113, "gap_slope_with_log_volume_eV": 1.59, "least_direct_gap_slope_with_log_volume_eV": 1.59, "hydrostatic_bulk_modulus_GPa": 14.1}, "structure": {"cell": {"a": 3.706, "b": 5.499, "c": 8.214, "alpha": 101.32, "beta": 101.84, "gamma": 102.47}, "sites": [["C", "2i", 0.1003, 0.3026, 0.1797], ["C", "2i", 0.0994, 0.1231, 0.0204], ["C", "2i", 0.3283, 0.7314, 0.3449], ["H", "2i", 0.0441, 0.7376, 0.3577], ["H", "2i", 0.2657, 0.1985, 0.9385], ["H", "2i", 0.4819, 0.683, 0.4568], ["H", "2i", 0.4851, 0.9125, 0.3289], ["O", "2i", 0.0591, 0.7545, 0.7125], ["O", "2i", 0.3018, 0.5414, 0.1908]], "relaxed_in": "r²SCAN+rVV10", "starting_structure": "a measured one from the Crystallography Open Database"}, "ground_state": {"method": "r²SCAN+rVV10", "program": "dft", "energy_above_hull_meV_per_atom": 246, "band_gap_eV": 3.42, "magnetic_order": "none"}, "notes_on_the_results": {"notes": ["With 2% less and more volume (steps of 0.02 in ln V), and the shape and atoms relaxed, the pressure changes by +0.31 and −0.26 GPa, which is a bulk modulus of 14.1 GPa. Each 1% of volume changes a by 0.43%, b by 0.29% and c by 0.39%, and the angles too.", "The r²SCAN+rVV10 gap changes by −34 meV when squeezed and by +30 meV when stretched, so dE/d ln V is 1.59 eV and dE/dP is −112.8 meV per GPa.", "The gap stays direct, so the least direct gap has nearly the same slope.", "The remaining notes are on the crystal's structure and ground state.", "Its volume ends 8% smaller than in the measured structure from which it began. The calculation leaves out thermal and zero-point expansion.", "Another structure of this formula, a measured one (COD 2016736) in space group P2_1/c, made of separate C₆H₈O₄ molecules whose atoms are bonded differently, lies 78 meV per atom below the crystal."]}, "run_times": {"this_property": ["r²SCAN+rVV10 relaxation in a fixed cell, 11 runs (18 atoms, 280 k-points): from 5 s (1 step) to 37 s (5 steps) on 16 vCPUs, summing to 3.5 min.", "r²SCAN+rVV10 single point with band energies, 3 runs (18 atoms, 72 k-points, bands at 111 k-points): 4 to 6 s each on 16 vCPUs (AMD EPYC), summing to 15 s.", "Together these used 60 vCPU-minutes."]}}